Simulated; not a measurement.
{"formula": "Mg2CrTa2O8", "space_group": "P-1", "property": "electric field gradients and quadrupole couplings", "method": {"name": "r²SCAN+U (U = 1 eV on Cr)", "program": "dft", "known_error": "In our tests on 74 crystals, none a known magnet or with a U, 83 quadrupole couplings lay typically 10% from the measured ones, but small ones can be far off, and in four salts with nearly degenerate d orbitals Fe's Mössbauer splittings were mostly 1.6 to 3 times too large."}, "notes": ["The gradients are for atoms at rest. Vzz is the tensor's principal value of largest size. A coupling is the size of eQVzz/h, for the isotope's tabulated quadrupole moment Q (Stone, IAEA, INDC(NDS)-0833, 2021). A site's number counts its element's sites in the structure's order.", "Spin–orbit coupling is left out, which can move the gradients at and beside Ta. In our tests it moved some heavy elements' by next to nothing, and Bi's in Bi₂Se₃ by over half.", "The gradients are those of the magnetic state, whose order, uneven filling of the orbitals or slight distortion can give a site a gradient or an asymmetry that the structure's symmetry forbids. Where it makes a site's atoms differ, the largest is given. An NQR line leaves out the hyperfine field of that order, which would split it.", "The remaining notes are on the crystal's structure and ground state.", "In our tests on oxides, the gap in r²SCAN with a U missed measured ones by 0.5 eV on average, and was about as often too wide as too narrow.", "r²SCAN+U can choose the wrong magnetic order, or give one to a crystal that really has none."], "caution": "Some of these results are doubtful; see the notes after them.", "values": {"sites": {"Mg1": {"Vzz_1e21_V_per_m2": 1.39, "asymmetry": 0.57, "Vzz_axis": "along c", "isotope": "25Mg", "quadrupole_coupling_size_MHz": 6.71, "highest_NQR_line_MHz": 1.91}, "Mg2": {"Vzz_1e21_V_per_m2": 1.74, "asymmetry": 0.48, "Vzz_axis": "at 90° to its shortest bond (to O)", "isotope": "25Mg", "quadrupole_coupling_size_MHz": 8.39, "highest_NQR_line_MHz": 2.42}, "Cr": {"Vzz_1e21_V_per_m2": -4.58, "asymmetry": 0.25, "isotope": "53Cr", "quadrupole_coupling_size_MHz": 16.6, "highest_NQR_line_MHz": 8.39}, "Ta1": {"Vzz_1e21_V_per_m2": 15.8, "asymmetry": 0.9, "isotope": "181Ta", "quadrupole_coupling_size_MHz": 1211, "highest_NQR_line_MHz": 237}, "Ta2": {"Vzz_1e21_V_per_m2": 16.6, "asymmetry": 0.14, "isotope": "181Ta", "quadrupole_coupling_size_MHz": 1272, "highest_NQR_line_MHz": 272}, "O1": {"Vzz_1e21_V_per_m2": -1.95, "asymmetry": 0.77, "isotope": "17O", "quadrupole_coupling_size_MHz": 1.21, "highest_NQR_line_MHz": 0.332}, "O2": {"Vzz_1e21_V_per_m2": -1.86, "asymmetry": 0.93, "isotope": "17O", "quadrupole_coupling_size_MHz": 1.15, "highest_NQR_line_MHz": 0.308}, "O3": {"Vzz_1e21_V_per_m2": -1.98, "asymmetry": 0.59, "isotope": "17O", "quadrupole_coupling_size_MHz": 1.22, "highest_NQR_line_MHz": 0.347}, "O4": {"Vzz_1e21_V_per_m2": 1.82, "asymmetry": 0.18, "isotope": "17O", "quadrupole_coupling_size_MHz": 1.13, "highest_NQR_line_MHz": 0.336}, "O5": {"Vzz_1e21_V_per_m2": 1.69, "asymmetry": 0.7, "isotope": "17O", "quadrupole_coupling_size_MHz": 1.05, "highest_NQR_line_MHz": 0.291}, "O6": {"Vzz_1e21_V_per_m2": 1.59, "asymmetry": 0.97, "isotope": "17O", "quadrupole_coupling_size_MHz": 0.983, "highest_NQR_line_MHz": 0.261}, "O7": {"Vzz_1e21_V_per_m2": -2.58, "asymmetry": 0.99, "isotope": "17O", "quadrupole_coupling_size_MHz": 1.6, "highest_NQR_line_MHz": 0.423}, "O8": {"Vzz_1e21_V_per_m2": -2.6, "asymmetry": 0.09, "isotope": "17O", "quadrupole_coupling_size_MHz": 1.61, "highest_NQR_line_MHz": 0.482}}}, "structure": {"cell": {"a": 5.139, "b": 6.006, "c": 9.937, "alpha": 104.87, "beta": 90.91, "gamma": 91.08}, "sites": [["Mg", "2i", 0.2444, 0.3703, 0.4575], ["Mg", "2i", 0.2527, 0.9142, 0.5452], ["Cr", "2i", 0.2512, 0.1453, 0.9976], ["Ta", "2i", 0.2401, 0.7943, 0.2372], ["Ta", "2i", 0.2644, 0.5321, 0.7645], ["O", "2i", 0.0476, 0.2013, 0.6226], ["O", "2i", 0.0648, 0.4916, 0.1487], ["O", "2i", 0.0858, 0.9503, 0.1194], ["O", "2i", 0.1234, 0.6553, 0.6166], ["O", "2i", 0.379, 0.0535, 0.3841], ["O", "2i", 0.429, 0.782, 0.8795], ["O", "2i", 0.4262, 0.2915, 0.8518], ["O", "2i", 0.4494, 0.5915, 0.3738]], "relaxed_in": "r²SCAN+U (U = 1 eV on Cr)", "starting_structure": "a calculated one from the Materials Project"}, "ground_state": {"method": "r²SCAN+U", "program": "dft", "energy_above_hull_meV_per_atom": 63, "magnetic_order": "antiferromagnetic"}, "notes_on_the_results": {"notes": ["Where the asymmetry is near 1, Vzz's sign and axis say little.", "The remaining notes are on the crystal's structure and ground state.", "The lowest calculated mixture of competing phases rests on the fitted energy of Cr, with which that metal's compounds are usually off by 0.1 eV for each of its atoms, and seldom by over 0.3. Alloys and other metal-rich compounds of Cr are left out in r²SCAN+U, and one of them might lower the mixture.", "The electrons with a U may settle in several states, and this is the lowest that a search found in this cell."]}, "run_times": {"this_property": ["r²SCAN+U single point with electric field gradients (26 atoms, 120 k-points, spin-polarised): 64 s on 16 vCPUs (AMD EPYC)."]}}